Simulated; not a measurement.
{"formula": "NaYSi2O6", "space_group": "P2_1/c", "property": "band gap", "method": {"name": "HSE06, without phonons or spin–orbit coupling, but for the values that name the coupling", "program": "dft"}, "notes": ["Coordinates of k are in the reciprocal axes of the conventional cell."], "structure": {"cell": {"a": 5.411, "b": 13.73, "c": 7.6, "beta": 109.7}, "sites": [["Na", "4e", 0.1347, 0.2287, 0.0519], ["Y", "4e", 0.0179, 0.5069, 0.752], ["Si", "4e", 0.4192, 0.637, 0.0673], ["Si", "4e", 0.4297, 0.6406, 0.6431], ["O", "4e", 0.2007, 0.5615, 0.0808], ["O", "4e", 0.2124, 0.5668, 0.5152], ["O", "4e", 0.2659, 0.1355, 0.8327], ["O", "4e", 0.2846, 0.1232, 0.3022], ["O", "4e", 0.3167, 0.7484, 0.0816], ["O", "4e", 0.3867, 0.6222, 0.8452]], "relaxed_in": "r²SCAN", "starting_structure": "a calculated one from the Materials Project"}, "values": {"band_gap_eV": 6.54, "gap_type": "direct", "valence_top_at": "Γ", "conduction_bottom_at": "Γ", "least_direct_gap_eV": 6.54, "band_gap_with_spin_orbit_eV": 6.54}, "ground_state": {"method": "r²SCAN", "program": "dft", "energy_above_hull_meV_per_atom": 5, "band_gap_eV": 5.46, "magnetic_order": "none"}, "notes_on_the_results": {"notes": ["The valence bands are as high at the zone-boundary point k = (0, 0.5, 0.5), to within 0.01 eV.", "Spin–orbit coupling doesn't change the gap in r²SCAN on this structure, and so is taken not to change HSE06's."], "on_the_method": {"known_error": "In our tests on 19 crystals other than halides to which it gave over 6 eV, HSE06 missed the measured gap, mostly an edge of absorption, by 0.65 eV on average, and was usually too narrow."}}, "run_times": {"this_property": ["HSE06 single point with band energies (40 atoms, 12 k-points, bands at 1 k-point): 3.3 min on 16 vCPUs (AMD EPYC).", "r²SCAN+SOC single point with band energies (40 atoms, 20 k-points, with a search for the band edges): 36 min on 16 vCPUs (Intel Xeon).", "Together these used 10 vCPU-hours.", "Of these, the runs added for a study of the band edges with spin–orbit coupling used 9.5 vCPU-hours."]}}